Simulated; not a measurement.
{"formula": "La3AgO6", "space_group": "P2/m", "property": "point defect", "of": {"defect": "Cl on O's site", "site": ["O", "4o", 0.1375, 0.2487, 0.8332]}, "method": {"name": "DD-RSH-CAM supercell at one k-point, with the atoms held where r²SCAN left them after a search in PBEsol, and corrected for its size", "program": "VASP 6.6.1, with our DFT code for the band gap and the permittivities, and pydefect 0.10.1 for the correction", "known_error": "Seventeen donors' levels were 0.19 eV from measured ones on average, but the six deeper than 0.1 eV were 0.4 off and the worst 1.7."}, "notes": ["VASP then ran DD-RSH-CAM on four of the defect's structures and on the perfect cell, with the atoms held. Those are the states that were stable in r²SCAN or might become so, and the hybrid hasn't tested any other charge. The valence-band top is the perfect cell's highest level, moved by r²SCAN's step from its k-point to the true top, and the gap of 3.4 eV is DD-RSH-CAM's by our DFT code. DD-RSH-CAM's share of exact exchange falls from 100% at short range to 19% at long range, which is the inverse of the crystal's electronic permittivity, and is half way between at 0.3 Å.", "Only the nearest neighbours are listed, so longer bonds may be left out.", "The remaining notes are on the crystal's structure and ground state.", "In our tests on oxides and fluorides of Cu or Ag that is beyond divalent, the gap in r²SCAN was typically 45 to 65% narrower than HSE06's, which may itself be too wide."], "caution": "Some of these results are doubtful; see the notes after them.", "values": {"host_band_gap_eV": 3.43, "stable_charges": [1, 0, -1], "transition_levels": [{"charges": "+1/0", "above_valence_band_eV": 2.12, "below_conduction_band_eV": 1.31}, {"charges": "0/-1", "above_valence_band_eV": 2.57, "below_conduction_band_eV": 0.86}]}, "structure": {"cell": {"a": 3.979, "b": 5.754, "c": 6.978, "beta": 104.16}, "sites": [["Ag", "1a", 0, 0, 0], ["La", "1c", 0, 0, 0.5], ["La", "2n", 0.3854, 0.5, 0.2258], ["O", "2l", 0.5, 0.2538, 0.5], ["O", "4o", 0.1375, 0.2487, 0.8332]], "relaxed_in": "r²SCAN", "starting_structure": "a calculated one, made by putting other elements into a structure from the Materials Project or the Crystallography Open Database and relaxing it with the learned potential PET-OMat"}, "ground_state": {"method": "r²SCAN", "program": "our DFT code", "energy_above_hull_meV_per_atom": 0, "magnetic_order": "none"}, "notes_on_the_results": {"notes": ["Charges from +1 to −1 were calculated, in a supercell of 60 atoms whose images lie 10.5 Å apart. There, at one mean-value k-point, away from Γ, VASP relaxed 13 defect structures with PBEsol, and then, with r²SCAN, the best at each charge that the defect held. A relaxation stops, often at its first step in the second functional, once it is predicted to gain under 4 meV more in the first or 8 meV in the second, and that gain is counted. One that runs out of steps may have up to 50 meV left. The size correction (after Kumagai and Oba) uses a static permittivity of 15 to 22 by axis. Of three sites it is on the one that is lowest at a charge of +1, by 0.00 and 0.36 eV in PBEsol. Its other charges were started only there, and on another site its levels may differ.", "As the Fermi level rises through the gap, the defect's charge goes from +1 to 0, then −1. (+1/0) lies 2.12 eV above the valence-band top and 1.31 eV below the conduction-band bottom. (0/−1) lies 2.57 eV above the valence-band top and 0.86 eV below the conduction-band bottom.", "Counting from the valence-band top, the study from r²SCAN's energies, in HSE06's gap of 2.5 eV, has (+1/0) at 1.66 eV; (0/−1) unsettled at 2.26 eV. That puts (+1/0) 0.80 eV below HSE06's conduction-band bottom. That study's energy at a charge of 0 isn't plain r²SCAN's, whose self-interaction tends to spread a carrier. The trapped electron's energy is taken from its orbital, as calculated in the same structure without that carrier. Not all of that study's levels are settled.", "At a charge of +1, it has 1 Ag at 2.24 Å and 3 La at 2.81 to 3.00 Å, where O had 1 Ag at 2.00 Å and 3 La at 2.48 to 2.67 Å, and lies 0.5 Å off the site. At a charge of 0, with one unpaired electron and 73% of the atoms' spin on one Ag and two O, it has 1 Ag at 2.32 Å and 4 La at 2.78 to 3.25 Å, where O had 1 Ag at 2.00 Å and 4 La at 2.48 to 3.04 Å, and lies 0.4 Å off the site. At a charge of −1, it has 1 Ag at 2.57 Å, 4 La at 2.85 to 3.01 Å and 4 O at 2.87 to 3.13 Å, where O had 1 Ag at 2.00 Å, 4 La at 2.48 to 3.04 Å and 4 O at 2.80 to 3.23 Å, and lies 0.5 Å off the site, and one Ag atom has moved 1.2 Å off its site.", "With self-interaction taken out, the study in r²SCAN traps an electron 0.80 eV from the conduction-band bottom, at a charge of 0. Methods can differ by half an eV or more on such a carrier, even on one structure.", "In the study in r²SCAN, the last electron at a charge of −1 is bound hardly more deeply, if at all, than one that traps itself in the perfect crystal, which gains 0.42 eV with its self-interaction avoided. So it may belong or pass to the host, and that charge may not be stable. In our tests on nine oxides of Zn, Cd or main-group metals, DD-RSH-CAM's gap was always wider than the measured one, by 0.7 eV on average. So this gap may be too wide, and levels may lie nearer one edge or both than is given.", "The remaining notes are on the crystal's structure and ground state.", "The crystal's relaxation began in space group P-1 with 10 atoms in the primitive cell, and ended within 0.03 Å of the higher symmetry of space group P2/m."]}, "run_times": {"this_property": ["Our DFT code, r²SCAN DFPT permittivity and Born charges with their ground state (10 atoms, 90 k-points, further k-points of its own for the field's response): 28 s on 16 vCPUs (AMD EPYC).", "Our DFT code, RPA@r²SCAN dielectric matrix at one q-point with its ground state (10 atoms, 4 k-points, 646 empty bands, 150 eV screening cutoff): 9 s on 16 vCPUs (Intel Xeon).", "Our DFT code, DD-RSH-CAM single point (10 atoms, 108 k-points): 1.8 min on 16 vCPUs (Intel Xeon).", "Our DFT code, DD-RSH-CAM's screened stand-in single point with band energies (10 atoms, 108 k-points, bands at 4 k-points): 4.7 min on 16 vCPUs (Intel Xeon).", "Our DFT code, r²SCAN single point (10 atoms, 60 k-points): 18 s on 4 vCPUs (Intel Xeon).", "Our DFT code, r²SCAN single point (10 atoms, 256 k-points): 6 s on 16 vCPUs (AMD EPYC).", "Our DFT code, HSE06 single point with band energies (10 atoms, 108 k-points, bands at 4 k-points): 3.4 min on 16 vCPUs (Intel Xeon).", "Our DFT code, r²SCAN single point with band energies (10 atoms, 128 k-points, bands at 4 k-points): 22 s on 4 vCPUs (Intel Xeon).", "Our DFT code, r²SCAN DFPT Γ-point phonons, permittivity and Born charges with their ground state (10 atoms, 90 k-points, further k-points of its own for the field's response): 38 s on 16 vCPUs (AMD EPYC).", "pydefect, finite-size charge corrections, 21 runs: 2 to 4 s each on 4 vCPUs, summing to 57 s.", "Its runs, timed or not, include those on the perfect crystal, and the semilocal search for the defect's structures."]}}